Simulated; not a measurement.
{"formula": "BaNbO3", "space_group": "Pm-3m", "property": "surface energy and work function", "of": {"face": "(1 1 0)", "termination": "half a plane of O, with BaNbO at 1.45 Å beneath it as cut"}, "method": {"name": "r²SCAN on a slab", "program": "dft", "known_error": "In our r²SCAN tests, work functions were 0.2 eV too low on average and up to 0.7 (37 faces of 16 crystals), and five elements' mean surface energies within 21% of measurement; compounds' are untested."}, "notes": ["The surface stress is rough: in our test on one face of a metal, it went from 0.8 to 1.9 N/m with the mesh and the thickness.", "The cut leaves half of one plane on each side, and a face that ends in a whole plane can have very different values.", "The cut breaks 25.2 Ba–O (2.90 Å) and 8.4 Nb–O (2.05 Å) bonds per nm², for the two new faces together.", "The slab is bare and stoichiometric. A learned potential (PET-OMat) chose its cut and starting positions, from which r²SCAN relaxed it. A reconstruction may have been missed, and no other thickness was tried."], "structure": {"cell": {"a": 4.1}, "sites": [["Ba", "1a", 0, 0, 0], ["Nb", "1b", 0.5, 0.5, 0.5], ["O", "3c", 0, 0.5, 0.5]], "relaxed_in": "r²SCAN", "starting_structure": "a calculated one from the Materials Project", "slab": {"atoms": 25, "thickness_A": 14.5, "surface_cell": {"a": 4.1, "b": 5.8, "gamma": 90.0}}}, "values": {"surface_energy_J_per_m2": 1.52, "work_function_eV": 2.98, "tensile_surface_stress_averaged_over_directions_N_per_m": 0.5, "outer_atoms_move_out_from_slab_middle_A": {"O": -0.28}}, "ground_state": {"method": "r²SCAN", "program": "dft", "energy_above_hull_meV_per_atom": 0, "magnetic_order": "none"}, "notes_on_the_results": {"notes": ["Another cut of this face gives 1.79 J/m², as the mean of its two sides."]}, "run_times": {"this_property": ["The learned potential PET-OMat, first guess at the structure, which DFT may not use (5 atoms): 10 s on 4 vCPUs (AMD EPYC).", "The learned potential PET-OMat, screening and relaxations of candidate slabs, 3 runs (at most 112 atoms): from 34 s (1 face) to 2.5 min (7 faces) on 16 vCPUs (AMD EPYC), summing to 3.6 min.", "r²SCAN relaxation in a fixed cell, 5 runs (cell with vacuum): from 42 s (20 atoms, 81 k-points, 4 steps) to 14 min (60 atoms, 28 k-points, 10 steps) on 16 vCPUs, summing to 20 min.", "r²SCAN single point, 6 runs: from 15 s (20 atoms, 196 k-points, cell with vacuum) to 2.7 min (60 atoms, 60 k-points, cell with vacuum) on 16 vCPUs (AMD EPYC), summing to 5.9 min.", "r²SCAN single point, 3 runs (5 atoms): from 26 s (2,800 k-points) to 43 s (3,220 k-points) on 4 vCPUs, summing to 1.7 min.", "Together these used 8.1 vCPU-hours.", "These runs were for 5 cuts of its faces together."]}}